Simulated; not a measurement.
{"formula": "RbCl2F7", "space_group": "P-1", "property": "electric field gradients and quadrupole couplings", "method": {"name": "r²SCAN", "program": "dft", "known_error": "In our tests on 74 crystals, 83 quadrupole couplings of various elements lay typically 10% from the measured ones, and within 25% four times in five, though small ones can be far off."}, "notes": ["The gradients are for atoms at rest. Vzz is the tensor's principal value of largest size. A coupling is the size of eQVzz/h, for the isotope's tabulated quadrupole moment Q (Stone, IAEA, INDC(NDS)-0833, 2021). A site's number counts its element's sites in the structure's order.", "The remaining notes are on the crystal's structure and ground state.", "The gap of a halide in r²SCAN is typically 25 to 35% too narrow, by our tests."], "caution": "The crystal's structure or ground state is in some doubt; see the notes after the results.", "values": {"sites": {"Rb": {"Vzz_1e21_V_per_m2": 2.42, "asymmetry": 0.26, "isotope": "87Rb", "quadrupole_coupling_size_MHz": 7.8, "highest_NQR_line_MHz": 3.94}, "Cl1": {"Vzz_1e21_V_per_m2": -75.7, "asymmetry": 0.01, "Vzz_axis": "at 90° to its shortest bond (to F)", "isotope": "35Cl", "quadrupole_coupling_size_MHz": 150, "highest_NQR_line_MHz": 74.8}, "Cl2": {"Vzz_1e21_V_per_m2": -75.8, "asymmetry": 0.01, "Vzz_axis": "at 89° to its shortest bond (to F)", "isotope": "35Cl", "quadrupole_coupling_size_MHz": 150, "highest_NQR_line_MHz": 74.9}, "F1": {"Vzz_1e21_V_per_m2": 34.4, "asymmetry": 0.12}, "F2": {"Vzz_1e21_V_per_m2": 24.5, "asymmetry": 0.14}, "F3": {"Vzz_1e21_V_per_m2": 24.6, "asymmetry": 0.18}, "F4": {"Vzz_1e21_V_per_m2": 23.7, "asymmetry": 0.17}, "F5": {"Vzz_1e21_V_per_m2": 24.3, "asymmetry": 0.17}, "F6": {"Vzz_1e21_V_per_m2": 14.5, "asymmetry": 0.69}, "F7": {"Vzz_1e21_V_per_m2": 32.4, "asymmetry": 0.12}}}, "structure": {"cell": {"a": 7.726, "b": 7.152, "c": 7.917, "alpha": 110.82, "beta": 119.14, "gamma": 96.87}, "sites": [["Rb", "2i", 0.0795, 0.2912, 0.2918], ["Cl", "2i", 0.248, 0.3211, 0.8485], ["Cl", "2i", 0.4538, 0.9206, 0.6596], ["F", "2i", 0.1366, 0.4318, 0.9739], ["F", "2i", 0.1801, 0.77, 0.5216], ["F", "2i", 0.2342, 0.1188, 0.9253], ["F", "2i", 0.2516, 0.5272, 0.7711], ["F", "2i", 0.2682, 0.9447, 0.2028], ["F", "2i", 0.3883, 0.193, 0.6851], ["F", "2i", 0.4969, 0.6856, 0.6158]], "relaxed_in": "r²SCAN", "starting_structure": "a guess, made by putting other elements into another crystal's structure, and relaxing or resizing it with learned potentials"}, "ground_state": {"method": "r²SCAN", "program": "dft", "energy_above_hull_meV_per_atom": 3, "magnetic_order": "none"}, "notes_on_the_results": {"notes": ["By Löwdin's projections, Cl1's p orbital along the axis of Vzz holds 1.99 electrons, and the two across it 0.90 each on average; Cl2's p orbital along the axis of Vzz holds 1.99 electrons, and the two across it 0.90 each on average. These counts move charge from anions to cations, so they compare only between sites with like neighbours, and to about 0.03 electron. In our tests such counts followed large changes of a gradient, but not always those of about 10%.", "The remaining notes are on the crystal's structure and ground state.", "The crystal's relaxation moved far from the starting structure."]}, "run_times": {"this_property": ["r²SCAN single point with electric field gradients (20 atoms, 150 k-points): 16 s on 16 vCPUs (Intel Xeon).", "r²SCAN single point (20 atoms, 150 k-points): 21 s on 16 vCPUs (Intel Xeon).", "Together these used 9.9 vCPU-minutes."]}}